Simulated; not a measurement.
{"material": "amorphous Si₈₆Y₁₄ oxynitride with 56% N", "family": "silicate glasses and oxynitrides", "design": {"base": "Si", "second": "Y", "second_percent": 14, "third": null, "third_percent": 0, "fourth": null, "fourth_percent": 0, "nitrogen": 56}, "nominal_atomic_percent": {"N": 33.67, "O": 26.45, "Si": 34.29, "Y": 5.58}, "method": "One cell of this glass, which learned potentials quenched from the melt and DFT then relaxed. One cell's values scatter about the glass's. Springs kept the hot anions from pairing. So fast a quench leaves more disorder than a real glass has, and the composition may really crystallise or unmix. VASP then calculated the cells in r²SCAN+rVV10 at one k-point, without spin. A cell counts as relaxed if no force is over 0.15 eV/Å. A learned potential proposes how the ions follow a strain or a field, and directions in which it slides are pinned. That can leave one cell's modulus a fifth too high. The moduli are Voigt's averages, an upper bound. Neighbours are counted within 1.32 times the cation's usual distance to its three nearest anions, and their means are over the cations. The mean bond length averages each kind of bond's median. The formation energy is from the elements' crystals and molecules, whose runs had their own cutoff and k-meshes, with no correction. The electrons' responses are plain r²SCAN's. The spectrum is of independent electrons on a finer mesh, with the empty bands raised by HSE06's shift. Tauc's line is fitted where α is 30,000 to 200,000 per cm, and no gap is given where it ends well below the cells' lowest transitions. The index is at 633 nm, from ε∞ in a finite field, with that spectrum's dispersion.", "check_against_measurements": {"summary": "Against measurements on dense films and bulk glasses of oxides and oxynitrides, this method's mean error, and its root-mean-square error in a change, were: density 1% low and 5% (45 cases); Young's modulus 18% low and 21% (29 cases); index 1% high and 3% (34 cases); dielectric constant κ 3% low and 37% (76 cases); Tauc gap 13% low and 23% (31 cases, and 1 with no value). Over amorphous materials of all sorts, they were 1% high and 2% for 50 bond lengths, and 1% high and 13% for 53 coordination numbers. No formation energy or thermal conductivity was compared.", "properties": {"density": {"bar": "met", "least_change_taken_as_resolved": "12%"}, "Young's modulus": {"bar": "missed, with an error in a change of 21% (23% among films), against a bar of 11% and 64% for predicting no change", "least_change_taken_as_resolved": "26%"}, "refractive index": {"bar": "missed, with an error in a change of 4.1% among films, against a bar of 3.5% and 19% for predicting no change", "least_change_taken_as_resolved": "7%"}, "dielectric constant κ": {"bar": "missed, with an error in a change of 37% (45% among films), against a bar of 15% and 90% for predicting no change", "least_change_taken_as_resolved": "57%"}, "Tauc gap": {"bar": "missed, with an error in a change of 23%, against a bar of 9% and 39% for predicting no change", "least_change_taken_as_resolved": "26%"}, "mean bond length": {"bar": "missed, with an error in a change of 2.7% among films, against a bar of 2% and 22% for predicting no change", "least_change_taken_as_resolved": "4%"}, "mean coordination number": {"bar": "missed, with an error in a change of 13% (15% among films), against a bar of 10% and 69% for predicting no change", "least_change_taken_as_resolved": "17%"}}}, "atoms_in_the_cell": {"N": 34, "O": 26, "Si": 34, "Y": 6}, "density_g_per_cm3": 3.231, "youngs_modulus_gpa": 158.405, "mean_coordination": 4.325, "mean_bond_length_angstrom": 1.846, "formation_energy_ev_per_atom": -1.919, "bulk_modulus_gpa": 117.953, "shear_modulus_gpa": 62.062, "failures": [], "structure_from_the_learned_potential": {"cubic_cell_side_angstrom": 10.707, "positions_angstrom": {"N": [[5.468, 1.081, 2.866], [2.356, 5.035, 7.25], [1.841, 8.358, 3.37], [10.406, 9.323, 0.268], [5.769, 9.944, 4.819], [10.084, 1.539, 10.649], [6.319, 8.928, 2.295], [10.147, 6.573, 0.778], [8.39, 5.153, 9.467], [8.537, 0.975, 6.231], [4.066, 7.408, 2.926], [1.667, 0.056, 0.024], [6.685, 7.308, 4.561], [0.534, 7.217, 6.793], [8.996, 2.842, 4.052], [3.573, 2.006, 1.107], [2.052, 7.848, 0.519], [3.571, 7.878, 5.88], [6.019, 8.288, 7.231], [2.154, 5.869, 4.426], [7.958, 0.373, 3.535], [10.339, 0.464, 2.34], [5.353, 7.47, 10.526], [6.302, 6.37, 1.916], [8.305, 4.336, 1.429], [6.377, 2.431, 5.356], [3.867, 9.621, 0.846], [7.737, 3.45, 7.407], [3.997, 4.243, 9.689], [2.343, 1.409, 3.784], [4.166, 1.177, 9.57], [1.745, 2.594, 9.584], [0.71, 3.639, 5.224], [7.975, 7.998, 0.177]], "O": [[4.905, 3.832, 7.227], [0.1, 4.88, 3.062], [3.082, 3.179, 5.495], [10.12, 9.836, 4.715], [5.598, 3.767, 1.723], [2.869, 3.902, 2.879], [9.11, 5.585, 4.816], [3.802, 8.747, 8.686], [10.374, 4.799, 7.667], [5.896, 9.956, 9.87], [9.593, 2.408, 8.333], [7.009, 1.144, 8.562], [10.234, 9.922, 7.246], [1.236, 6.181, 9.386], [1.078, 2.684, 1.59], [9.346, 7.883, 8.565], [1.975, 5.532, 1.352], [8.169, 8.912, 5.929], [1.157, 9.056, 8.759], [6.886, 4.708, 3.76], [10.569, 4.237, 10.678], [1.548, 1.209, 6.429], [4.524, 6.341, 8.083], [6.719, 5.311, 6.194], [9.334, 8.581, 2.627], [6.345, 1.655, 0.368]], "Si": [[1.714, 2.181, 5.17], [6.52, 8.682, 5.701], [1.057, 6.436, 0.283], [9.997, 4.135, 4.347], [8.166, 1.851, 7.656], [3.307, 0.416, 0.277], [5.881, 0.843, 9.683], [9.423, 8.128, 0.946], [9.439, 10.153, 3.232], [7.411, 5.788, 4.832], [6.356, 3.723, 6.481], [10.637, 8.394, 7.838], [2.163, 4.554, 5.633], [0.918, 5.85, 7.787], [5.314, 2.115, 1.597], [9.206, 5.14, 0.246], [1.722, 5.058, 2.934], [2.903, 8.432, 1.993], [9.177, 10.146, 6.042], [4.387, 7.849, 7.336], [1.273, 9.115, 10.374], [3.02, 7.473, 4.398], [6.574, 7.843, 0.961], [6.355, 10.366, 3.269], [5.777, 7.522, 3.15], [4.634, 8.909, 10.079], [3.362, 2.718, 9.942], [9.037, 4.134, 8.301], [0.536, 2.778, 0.026], [2.422, 2.375, 2.442], [6.905, 4.793, 2.153], [3.917, 4.852, 8.065], [7.897, 1.787, 4.799], [0.035, 0.223, 0.767]], "Y": [[8.792, 2.098, 1.874], [4.522, 1.172, 4.934], [4.306, 5.686, 0.722], [0.75, 0.955, 8.396], [7.37, 7.22, 8.817], [0.066, 7.519, 4.532]]}}, "structure_relaxed_by_dft": {"cubic_cell_side_angstrom": 10.695, "positions_angstrom": {"N": [[5.457, 1.087, 2.882], [2.352, 5.024, 7.245], [1.834, 8.345, 3.368], [10.399, 9.317, 0.262], [5.759, 9.931, 4.818], [10.072, 1.557, 10.636], [6.311, 8.923, 2.293], [10.133, 6.574, 0.777], [8.376, 5.136, 9.462], [8.536, 0.974, 6.212], [4.059, 7.392, 2.914], [1.673, 0.05, 0.013], [6.665, 7.3, 4.567], [0.533, 7.212, 6.762], [8.963, 2.846, 4.019], [3.58, 2.004, 1.106], [2.049, 7.831, 0.519], [3.573, 7.867, 5.871], [6.014, 8.291, 7.238], [2.157, 5.857, 4.427], [7.949, 0.37, 3.528], [10.323, 0.465, 2.324], [5.337, 7.45, 10.524], [6.322, 6.377, 1.925], [8.31, 4.334, 1.444], [6.363, 2.424, 5.365], [3.86, 9.606, 0.848], [7.732, 3.434, 7.403], [3.983, 4.263, 9.697], [2.34, 1.396, 3.764], [4.187, 1.186, 9.553], [1.749, 2.589, 9.57], [0.711, 3.628, 5.191], [7.967, 8.004, 0.161]], "O": [[4.894, 3.822, 7.243], [0.087, 4.917, 3.073], [3.084, 3.167, 5.485], [10.121, 9.822, 4.705], [5.595, 3.768, 1.719], [2.885, 3.902, 2.861], [9.083, 5.579, 4.823], [3.796, 8.754, 8.673], [10.355, 4.799, 7.642], [5.896, 9.935, 9.876], [9.61, 2.402, 8.308], [7.049, 1.126, 8.588], [10.209, 9.906, 7.247], [1.233, 6.181, 9.366], [1.083, 2.698, 1.582], [9.317, 7.856, 8.534], [1.969, 5.531, 1.363], [8.164, 8.897, 5.908], [1.146, 9.029, 8.74], [6.846, 4.706, 3.772], [10.579, 4.263, 10.656], [1.56, 1.197, 6.418], [4.519, 6.344, 8.08], [6.709, 5.311, 6.221], [9.328, 8.569, 2.621], [6.356, 1.637, 0.395]], "Si": [[1.706, 2.165, 5.148], [6.508, 8.675, 5.704], [1.049, 6.415, 0.277], [9.971, 4.129, 4.336], [8.176, 1.839, 7.645], [3.314, 0.415, 0.269], [5.895, 0.836, 9.685], [9.413, 8.125, 0.936], [9.43, 10.145, 3.226], [7.384, 5.782, 4.846], [6.342, 3.713, 6.493], [10.616, 8.375, 7.818], [2.164, 4.544, 5.628], [0.915, 5.85, 7.77], [5.306, 2.116, 1.61], [9.195, 5.143, 0.252], [1.719, 5.048, 2.938], [2.891, 8.428, 1.986], [9.17, 10.133, 6.027], [4.383, 7.846, 7.327], [1.277, 9.097, 10.354], [3.017, 7.46, 4.393], [6.572, 7.847, 0.954], [6.343, 10.353, 3.271], [5.77, 7.522, 3.154], [4.627, 8.888, 10.071], [3.363, 2.727, 9.915], [9.031, 4.122, 8.294], [0.538, 2.794, 0.019], [2.426, 2.372, 2.432], [6.907, 4.799, 2.163], [3.906, 4.856, 8.071], [7.882, 1.787, 4.787], [0.037, 0.231, 0.749]], "Y": [[8.73, 2.073, 1.826], [4.508, 1.173, 4.956], [4.3, 5.673, 0.765], [0.748, 0.947, 8.371], [7.351, 7.174, 8.797], [0.045, 7.492, 4.503]]}}, "run_times": ["melt and quench on the learned potential PET-MAD-S 1.6 (with VASP's single points, to correct its pressure), 6 runs (98 to 103 atoms): 5,271 to 6,111 s each on 4 vCPUs (AMD EPYC).", "r²SCAN+rVV10 relaxation in VASP, 6 runs (98 to 103 atoms): 155 to 387 s each on 16 vCPUs (AMD EPYC, Intel Xeon).", "r²SCAN response to a field in VASP, 4 runs (98 to 103 atoms): 615 to 1,580 s each on 16 vCPUs (AMD EPYC, Intel Xeon).", "r²SCAN+rVV10 force constants in VASP, 4 runs (98 to 103 atoms): 318 to 571 s each on 16 vCPUs (AMD EPYC, Intel Xeon).", "r²SCAN+rVV10 elastic constants in VASP, 6 runs (98 to 103 atoms): 435 to 890 s each on 16 vCPUs (AMD EPYC, Intel Xeon).", "HSE06 levels in VASP, 4 runs (98 to 103 atoms): 90 to 156 s each on 16 vCPUs (AMD EPYC, Intel Xeon).", "r²SCAN optical spectrum in VASP, 4 runs (98 to 103 atoms): 354 to 822 s each on 16 vCPUs (AMD EPYC, Intel Xeon)."]}